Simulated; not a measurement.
{"formula": "Cs2CdSn3Se8", "space_group": "P2_12_12_1", "property": "relaxed structure and ground state", "method": {"name": "vdW-DF2", "program": "VASP 6.6.1", "in_general": "The crystal is relaxed with density functional theory in VASP, a plane-wave PAW code, using vdW-DF2, a nonlocal van der Waals functional, with spin. DFT starts from a learned potential's guess (PET-MAD or PET-OMat) where that lies near the starting structure, and from the starting structure too where the guess goes far. A few collinear magnetic orders are tried wherever a moment survives, and the relaxation keeps the starting symmetry unless such an order lowers it. All this is at 0 K, for perfectly ordered crystals, without zero-point energy, spin–orbit coupling or a Hubbard U. VASP gives the energies, forces and stresses, and our own optimiser moves the atoms and the cell, with the stress corrected for the finite cutoff."}, "structure": {"cell": {"a": 8.259, "b": 13.269, "c": 19.366}, "sites": [["Cs", "4a", 0.2442, 0.1887, 0.1578], ["Cs", "4a", 0.2495, 0.8758, 0.0496], ["Cd", "4a", 0.0172, 0.9987, 0.3462], ["Sn", "4a", 0.0094, 0.4777, 0.6529], ["Sn", "4a", 0.2325, 0.4254, 0.9831], ["Sn", "4a", 0.2389, 0.441, 0.3236], ["Se", "4a", 0.0069, 0.1144, 0.9505], ["Se", "4a", 0.0139, 0.1062, 0.7389], ["Se", "4a", 0.0263, 0.8759, 0.23], ["Se", "4a", 0.0349, 0.8704, 0.4593], ["Se", "4a", 0.2348, 0.6338, 0.1587], ["Se", "4a", 0.2335, 0.6234, 0.9541], ["Se", "4a", 0.2402, 0.8603, 0.8507], ["Se", "4a", 0.2413, 0.6389, 0.3533]], "relaxed_in": "vdW-DF2", "starting_structure": "a measured one from the Crystallography Open Database", "before_relaxation": {"space_group": "P2_12_12_1", "cell": {"a": 7.934, "b": 12.734, "c": 18.539}, "sites": [["Cs", "4a", 0.2448, 0.1832, 0.1571], ["Cs", "4a", 0.2498, 0.8736, 0.0512], ["Cd", "4a", 0.0209, 0.9972, 0.3468], ["Sn", "4a", 0.01, 0.4796, 0.6529], ["Sn", "4a", 0.2336, 0.427, 0.9847], ["Sn", "4a", 0.2373, 0.4468, 0.3217], ["Se", "4a", 0.0069, 0.115, 0.9499], ["Se", "4a", 0.0128, 0.1049, 0.7381], ["Se", "4a", 0.0255, 0.8781, 0.2302], ["Se", "4a", 0.0344, 0.8698, 0.4599], ["Se", "4a", 0.2333, 0.6292, 0.1587], ["Se", "4a", 0.2357, 0.6217, 0.9516], ["Se", "4a", 0.2375, 0.8613, 0.8516], ["Se", "4a", 0.241, 0.6423, 0.3559]]}}, "values": {"volume_Å3_per_atom": 37.9, "density_g_per_cm3": 4.28, "formation_energy_eV_per_atom": -0.665, "band_gap_eV": 0.77, "least_direct_gap_eV": 0.77, "magnetic_order": "none"}, "measured": ["Measured at an unlisted temperature: a = 7.934 Å, b = 12.734 Å and c = 18.539 Å (Morris et al., Chemistry of Materials, 2013; COD 4001813). The relaxed volume is 13.3% larger. In the measured cell, the relaxed fractional coordinates put every atom within 0.09 Å of its measured place."], "notes_on_the_results": {"notes": ["Relaxed Cs₂CdSn₃Se₈: space group P2_12_12_1, 56 atoms in the primitive cell, 37.90 Å³ per atom, 4.28 g/cm³", "Neighbours: Cs1 has 8 Se at 3.79 to 4.33 Å [2 more Se at 4.57 to 4.67 Å]. Cs2 has 9 Se at 3.83 to 4.26 Å. Cd has 4 Se (1 at 2.74, 1 at 2.75 and 2 at 2.78 Å) [CdSe₄ tetrahedron, angles 96 to 118°]. Sn1, Sn2 and Sn3 have 4 Se at 2.57 to 2.71 Å [SnSe₄ tetrahedron, angles 96 to 118°]. Se1, Se2 and Se8 have 2 Sn at 2.65 to 2.71 Å (84 to 101° apart) and 2 Cs at 3.99 to 4.31 Å. Se3 and Se7 have 1 Sn at 2.57 to 2.58 Å, 1 Cd at 2.74 to 2.78 Å (Sn–Se–Cd 96 to 100°) and 2 Cs at 3.79 to 3.99 Å. Se4 has 1 Sn at 2.58 Å, 1 Cd at 2.78 Å (Sn–Se–Cd 97°) and 3 Cs (1 at 4.03, 1 at 4.19 and 1 at 4.33 Å). Se5 has 1 Sn at 2.58 Å, 1 Cd at 2.75 Å (Sn–Se–Cd 104°) and 1 Cs at 3.85 Å. Se6 has 2 Sn at 2.68 and 2.69 Å (83° apart) and 3 Cs (1 at 3.83, 1 at 4.00 and 1 at 4.26 Å). The shortest Sn–Sn distance is 3.57 Å and Cd–Sn 3.98 Å.", "Formation energy: −0.665 eV per atom, from bcc Cs (space group Im-3m), hcp Cd (space group P6_3/mmc), grey Sn (space group Fd-3m) and trigonal Se (space group P3_121).", "Magnetism: no moments survive from a start with parallel spins.", "Band gap (vdW-DF2): 0.77 eV, direct, at Γ."]}, "run_times": {"this_calculation": ["The learned potential PET-MAD, first guess at the structure, which DFT may not use (56 atoms): 19 s on 4 vCPUs (AMD EPYC).", "VASP, vdW-DF2 single point, 2 runs (56 atoms): 13 min (4 k-points, spin-polarised, light settings) and 23 min (16 k-points) on 32 vCPUs (AMD EPYC).", "The learned potential PET-OMat, finite-difference Hessian to precondition DFT's relaxation, 2 runs (56 atoms): 23 to 30 s each on 4 vCPUs (AMD EPYC).", "VASP, vdW-DF2 relaxation, 2 runs (56 atoms): 59 min (12 k-points, 4 steps) and 1.7 h (6 k-points, 7 steps) on 32 vCPUs.", "VASP, vdW-DF2 single point with band energies (56 atoms, 12 k-points, bands at 47 k-points): 2.2 h on 32 vCPUs (Intel Xeon).", "Together these used 174 vCPU-hours."]}}